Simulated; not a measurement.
{"formula": "LaFeO3", "space_group": "Pnma", "property": "relaxed structure and ground state", "method": {"name": "AM05", "program": "VASP 6.6.1", "in_general": "The crystal is relaxed with density functional theory in VASP, a plane-wave PAW code, using AM05, a GGA functional, with spin. DFT starts from a learned potential's guess (PET-MAD or PET-OMat) where that lies near the starting structure, and from the starting structure too where the guess goes far. A few collinear magnetic orders are tried wherever a moment survives, and the relaxation keeps the starting symmetry unless such an order lowers it. All this is at 0 K, for perfectly ordered crystals, without zero-point energy, spin–orbit coupling, a Hubbard U or long-range dispersion forces. VASP gives the energies, forces and stresses, and our own optimiser moves the atoms and the cell, with the stress corrected for the finite cutoff.", "caveats": ["The ground state's runs didn't search the filling of the open d or f shell, so a state of lower energy, perhaps with a gap, may have been missed."]}, "values": {"volume_Å3_per_atom": 11.19, "density_g_per_cm3": 7.21, "band_gap_eV": 0.0, "magnetic_order": "ferromagnetic", "net_spin_moment_μB_per_formula_unit": 2.93, "largest_atomic_spin_moment_μB": 2.41}, "structure": {"cell": {"a": 5.394, "b": 7.635, "c": 5.433}, "sites": [["La", "4c", 0.0164, 0.25, 0.4966], ["Fe", "4a", 0, 0, 0], ["O", "4c", 0.4969, 0.25, 0.5553], ["O", "8d", 0.233, 0.5292, 0.7331]], "relaxed_in": "AM05", "starting_structure": "a measured one from the Crystallography Open Database", "before_relaxation": {"space_group": "Pnma", "cell": {"a": 5.565, "b": 7.852, "c": 5.555}, "sites": [["La", "4c", 0.0289, 0.25, 0.4933], ["Fe", "4a", 0, 0, 0], ["O", "4c", 0.486, 0.25, 0.5741], ["O", "8d", 0.2173, 0.5394, 0.7182]]}}, "measured": ["Measured at 275 K: a = 5.565 Å, b = 7.852 Å and c = 5.555 Å (Dixon et al., Journal of Solid State Chemistry, 2015; COD 1561805). The relaxed volume is 7.8% smaller. In the measured cell, the relaxed fractional coordinates put every atom within 0.15 Å of its measured place."], "notes_on_the_results": {"notes": ["Relaxed LaFeO₃: space group Pnma, 20 atoms in the primitive cell, 11.19 Å³ per atom, 7.21 g/cm³", "Neighbours: La has 12 O at 2.44 to 3.01 Å [distorted LaO₁₂ cuboctahedron]. Fe has 6 O at 1.93 Å [FeO₆ octahedron]. O1 has 2 Fe at 1.93 Å (162° apart) and 4 La at 2.44 to 3.00 Å. O2 has 2 Fe at 1.93 Å (165° apart) and 4 La at 2.49 to 3.01 Å. The shortest La–Fe distance is 3.23 Å, La–La 3.80 Å and Fe–Fe 3.82 Å.", "Elemental O couldn't be calculated in AM05, so there is no formation energy.", "Magnetism: ferromagnetic, with a net moment of 2.93 μB per formula unit (μ₀M = 0.610 T). The pairs that O bridges at over 140° are Fe–O–Fe at 3.82 Å (162 to 165°). The moments within atomic spheres, whose radii are about 0.4 of each atom's shortest bond and so grow with it, are Fe 2.41, O1 0.09, O2 0.08 μB.", "This is the lowest state found from 23 collinear starts. On the structure relaxed from parallel spins, rougher runs with fewer k-points give the states these energies in meV per Fe, by the share of Fe–Fe pairs that are opposed: parallel, 0; 1/6 at 3.83 Å and 2/5 at 5.41 Å, +45; 1/6 at 3.83 Å and 3/10 at 5.41 Å, +47; 1/3 at 3.83 Å and 2/5 at 5.41 Å, +68; all at 3.83 Å and none at 5.41 Å (3.4 μB on Fe), +245. With each relaxed and with the full k-points, the best other state lies 20 meV per Fe higher. The best other state turns over less often than the simplest orders do, as with two layers up and two down, or unevenly, as with one spin in four. The lowest of those simplest orders lies at +82 meV per Fe with the full k-points. The list leaves out further states, from +69 up.", "Band gap (AM05): none, so it is a metal. The density of states at the Fermi level, averaged over about 0.1 eV, is 0.52 per eV per atom. Its spin polarisation is 64%, in favour of the minority spin."]}, "run_times": {"this_calculation": ["VASP, AM05 single point, 32 runs: from 61 s (20 atoms, 24 k-points, spin-polarised, light settings) to 4.3 h (40 atoms, 120 k-points, spin-polarised) on 32 vCPUs, summing to 15 h.", "The learned potential PET-OMat, finite-difference Hessian to precondition DFT's relaxation, 12 runs: from 8 s (20 atoms) to 17 s (40 atoms) on 4 vCPUs, summing to 2.6 min.", "VASP, AM05 relaxation, 11 runs (spin-polarised): from 20 min (20 atoms, 216 k-points, 3 steps) to 5.7 h (40 atoms, 54 k-points, 10 steps) on 32 vCPUs, summing to 21 h.", "VASP, AM05 relaxation, unconverged (40 atoms, 36 k-points, spin-polarised, 26 steps): 5.8 h on 32 vCPUs (AMD EPYC).", "VASP, AM05 single point with band energies (20 atoms, 240 k-points, bands at 126 k-points, spin-polarised): 19 min on 32 vCPUs (AMD EPYC).", "Together these used 1343 vCPU-hours."]}}